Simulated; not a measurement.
{"formula": "La3CuAu2", "space_group": "Cmmm", "property": "Mössbauer parameters", "of": {"nucleus": "197Au"}, "method": {"name": "r²SCAN", "program": "dft", "known_error": "Those of linear gold(I) were 11 to 38% too small, and those of square-planar gold(III) up to 1.9 mm/s off, most of all where the measured one is near zero."}, "notes": ["Spin–orbit coupling is left out, which can move the gradients at and beside Au. In our tests it moved some heavy elements' by next to nothing, and Bi's in Bi₂Se₃ by over half.", "The line was fitted to shifts from −1.47 to +2.45 mm/s, so one outside that range may be further off."], "structure": {"cell": {"a": 5.285, "b": 15.81, "c": 3.749}, "sites": [["La", "2a", 0, 0, 0], ["La", "4i", 0, 0.3366, 0], ["Cu", "2c", 0.5, 0, 0.5], ["Au", "4j", 0, 0.1653, 0.5]], "relaxed_in": "r²SCAN", "starting_structure": "a calculated one from the Alexandria database"}, "values": {"sites": {"Au": {"isomer_shift_mm_per_s": null, "quadrupole_splitting_mm_per_s": 0.27, "Vzz_1e21_V_per_m2": 2.46, "asymmetry": 0.33, "Vzz_axis": "along c"}}}, "ground_state": {"method": "r²SCAN", "program": "dft", "energy_above_hull_meV_per_atom": 66, "magnetic_order": "none"}, "notes_on_the_results": {"notes": ["The parameters are for atoms at rest. Velocities are for the γ ray of 77.3 keV. The splitting has the sign of eQVzz, for the ground level's tabulated quadrupole moment Q of +547 mb (Stone, IAEA, INDC(NDS)-0833, 2021).", "At Au the isomer shift comes out as +6.75 mm/s.", "At Au, a coarser mesh of k-points changes the quadrupole splitting by 0.02 mm/s.", "By Löwdin's projections in the DFT code, Au's d orbitals hold 9.58 electrons, and dxy + dx²−y² − (dxz + dyz)/2 − dz² is 0.00, with z along the axis of Vzz. These counts move charge from anions to cations, so they compare only between sites with like neighbours, and to about 0.03 electron. A positive imbalance makes Vzz more positive, but uneven p orbitals, which aren't counted, often outweigh it.", "The isomer shift is against a source in Pt, from the density at the nucleus by a straight line that is fitted to the measured shifts of 12 sites. It misses those by nearly a fifth of their range, so the shift isn't given as a value."]}, "run_times": {"this_property": ["r²SCAN single point with electric field gradients (6 atoms, 2,688 k-points): 2.9 min on 4 vCPUs (Intel Xeon).", "r²SCAN single point with electric field gradients on a coarser k-mesh as a check (6 atoms, 1,188 k-points): 26 s on 4 vCPUs (Intel Xeon).", "r²SCAN single point (6 atoms, 560 k-points): 27 s on 4 vCPUs (AMD EPYC).", "Together these used 15 vCPU-minutes."]}}